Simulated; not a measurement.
{"formula": "Tl4Sn5S12", "space_group": "P-1", "property": "orbital make-up of the electronic states", "method": {"name": "r²SCAN+rVV10, with Löwdin's projections of the states", "program": "our DFT code", "known_error": "In our tests on 61 crystals, our DFT code and VASP agreed within 0.05 eV on a centre and 1 point on a share nine times in ten, but another choice of orbitals often changes a share by 10 to 60% of itself, and typically moves a centre by 0.1 eV, or by 0.3 for an early metal's d and 0.7 for a metal's p."}, "notes": ["Our DFT code projects the states on free atoms' orbitals, made orthogonal by Löwdin's method, and our own script averages over energy, so counts and shares are approximate.", "A shell's centre is the mean energy of the middle 80% of its filled states, over all its element's atoms, and its marks are the means around their 10% and 90% points. Its count includes its share of the bonds, so a formally empty shell has one too.", "Energies are from the valence-band top, and states are counted down to −17 eV. A shell may have gaps between its marks, so its centre is a mean and needn't be a level. Weight in a distant band can pull a mark far out, and the centre too.", "The shares of the highest filled and the lowest empty state are means over any states that are degenerate with them. Those within 0.3 eV can differ, since a flatter band nearby can outweigh that state.", "The rest of the states lies in shells that aren't named, such as most elements' outer s, or in no orbital, as between the atoms.", "These states are calculated without spin–orbit coupling, which would split Sn 5p and Tl 6p.", "The remaining notes are on the crystal's structure and ground state.", "The gap in r²SCAN+rVV10 is typically 20 to 30% too narrow, by our tests."], "structure": {"cell": {"a": 7.348, "b": 9.588, "c": 17.067, "alpha": 104.84, "beta": 89.98, "gamma": 112.2}, "sites": [["Tl", "2i", 0.0861, 0.364, 0.3891], ["Tl", "2i", 0.1241, 0.0174, 0.8525], ["Tl", "2i", 0.1906, 0.7286, 0.2946], ["Tl", "2i", 0.3909, 0.0239, 0.1472], ["Sn", "2i", 0.172, 0.069, 0.5859], ["Sn", "2i", 0.1895, 0.63, 0.9465], ["Sn", "2i", 0.3133, 0.3786, 0.0589], ["Sn", "2i", 0.3872, 0.5345, 0.7281], ["Sn", "2i", 0.4805, 0.1764, 0.4069], ["S", "2i", 0.0269, 0.8177, 0.4772], ["S", "2i", 0.0339, 0.827, 0.984], ["S", "2i", 0.1638, 0.5895, 0.0933], ["S", "2i", 0.1646, 0.0594, 0.3294], ["S", "2i", 0.1939, 0.6685, 0.8016], ["S", "2i", 0.2316, 0.2634, 0.7244], ["S", "2i", 0.2826, 0.3435, 0.2038], ["S", "2i", 0.3113, 0.9342, 0.6724], ["S", "2i", 0.3291, 0.4158, 0.9123], ["S", "2i", 0.3815, 0.5459, 0.5886], ["S", "2i", 0.4582, 0.173, 0.0094], ["S", "2i", 0.4892, 0.7952, 0.4503]], "relaxed_in": "r²SCAN+rVV10", "starting_structure": "a measured one from the Crystallography Open Database"}, "values": {"filled_shells": {"Tl 6s": {"electrons_per_atom": 1.9, "centre_eV": -3.96, "lower_mark_eV": -5.6, "upper_mark_eV": -0.8}, "Tl 6p": {"electrons_per_atom": 0.9, "centre_eV": null, "lower_mark_eV": null, "upper_mark_eV": -0.8}, "Sn 5s": {"electrons_per_atom": 1.2, "centre_eV": -8.03, "lower_mark_eV": -13.5, "upper_mark_eV": -5.0}, "Sn 5p": {"electrons_per_atom": 2.0, "centre_eV": null, "lower_mark_eV": null, "upper_mark_eV": -2.0}, "S 3p": {"electrons_per_atom": 4.6, "centre_eV": -2.11, "lower_mark_eV": -5.3, "upper_mark_eV": -0.5}}, "shares_within_0.3_eV_of_the_valence_band_top_percent": {"S 3p": 89, "Tl 6s": 6, "Tl 6p": 2, "Sn 5p": 1, "the rest": 2}, "shares_within_0.3_eV_of_the_conduction_band_bottom_percent": {"S 3p": 44, "Sn 5s": 32, "Tl 6p": 11, "Sn 5p": 5, "Tl 6s": 1, "the rest": 9}, "shares_of_the_highest_filled_state_percent": {"S 3p": 91, "Tl 6s": 5, "Tl 6p": 1, "the rest": 1}, "shares_of_the_lowest_empty_state_percent": {"S 3p": 42, "Sn 5s": 34, "Tl 6p": 7, "Sn 5p": 7, "the rest": 10}}, "ground_state": {"method": "r²SCAN+rVV10", "program": "our DFT code", "energy_above_hull_meV_per_atom": 15, "magnetic_order": "none"}, "notes_on_the_results": {"notes": ["Part of Tl 6p lies far down, among the s bands, which pull its lower mark down to −12.7 eV, and can pull its centre too, which comes out at −3.94 eV, so neither is given as a value.", "Part of Sn 5p lies far down, among the s bands, which pull its lower mark down to −12.6 eV, and can pull its centre too, which comes out at −5.77 eV, so neither is given as a value."]}, "run_times": {"this_property": ["Our DFT code, r²SCAN+rVV10 single point with density of states (42 atoms, 36 k-points, 224-point k-mesh for the density of states): 14 min on 16 vCPUs (AMD EPYC)."]}}